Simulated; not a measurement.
{"formula": "Sc4SnCSb", "space_group": "Cmcm", "property": "plasma frequency and Fermi velocity", "method": {"name": "r²SCAN", "program": "The DFT code and BoltzTraP2 26.3.1", "known_error": "In our tests on 28 metals, its plasma frequencies missed the measured ones by 13% in the median and were mostly too high, most of all in the magnets Fe and FeSn, at 1.7 and 2.6 times the measured."}, "notes": ["BoltzTraP2 interpolated the bands from 808 irreducible k-points. The sums over the Fermi surface are at 300 K, without spin–orbit coupling. The plasma frequency is Drude's, unscreened. All electrons are taken to have one mean free path λ, which isn't calculated. Correlations that make electrons heavier are left out."], "structure": {"cell": {"a": 6.301, "b": 14.836, "c": 6.302}, "sites": [["Sc", "4c", 0, 0.0957, 0.25], ["Sc", "4c", 0, 0.4032, 0.25], ["Sc", "8d", 0.25, 0.25, 0], ["Sn", "4c", 0, 0.8944, 0.25], ["C", "4c", 0, 0.2499, 0.25], ["Sb", "4c", 0, 0.6056, 0.25]], "relaxed_in": "r²SCAN", "starting_structure": "a calculated one from the Alexandria database"}, "values": {"plasma_frequency_eV": 2.16, "rms_fermi_velocity_1e5_m_per_s": 2.28, "resistivity_times_mean_free_path_1e-16_ohm_m2": 26.3, "lowest_plasma_frequency_eV": 2.13, "highest_plasma_frequency_eV": 2.2, "resistivity_times_mean_free_path_along_best_axis_1e-16_ohm_m2": 25.3, "resistivity_times_mean_free_path_along_worst_axis_1e-16_ohm_m2": 27.0}, "ground_state": {"method": "r²SCAN", "program": "dft", "energy_above_hull_meV_per_atom": 32, "magnetic_order": "none"}, "notes_on_the_results": {"notes": ["The plasma frequency is 2.20 eV along c, 2.14 along a and 2.13 along b, with a root mean square of 2.16. On their own k-mesh, these sums have 0.72 states per eV and atom at the Fermi level.", "The resistivity times λ is 25.3 × 10⁻¹⁶ Ω m² along b, 26.5 along c and 27.0 along a, with a harmonic mean of 26.3."]}, "run_times": {"this_property": ["r²SCAN single point with band energies, 7 runs (14 atoms, 160 k-points): from 9 s (bands at 62 k-points) to 47 s (bands at 808 k-points) on 16 vCPUs (AMD EPYC), summing to 3.0 min.", "BoltzTraP2, band interpolation and Boltzmann transport, 4 runs (14 atoms, 7 bands): from 2 s (62 irreducible k-points) to 5 s (808 irreducible k-points) on 4 vCPUs (AMD EPYC), summing to 12 s.", "Together these used 49 vCPU-minutes."]}}